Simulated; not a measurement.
{"formula": "Ga2SbAs", "space_group": "I-42d", "property": "point defect", "of": {"defect": "C on Sb's site"}, "method": {"name": "r²SCAN+rVV10 supercell at one k-point, searched from several starting structures in PBEsol, corrected for its size, and set against HSE06's band edges", "program": "VASP 6.6.1, with our DFT code for the band edges and the permittivity, and pydefect 0.10.1 for the correction", "known_error": "Twenty-four acceptors' levels were 0.26 eV from measured ones on average, and mostly too deep; formation energies were 0.5 eV off for Schottky and Frenkel pairs, nearly all in halides, and a like calculation of neutral oxygen vacancies was 0.8 eV off."}, "notes": ["Charges from +1 to −1 were calculated, in a supercell of 48 atoms whose images lie 11.0 Å apart. There, at one mean-value k-point, away from Γ, VASP relaxed six defect structures with PBEsol, and then, with r²SCAN+rVV10, the best at each charge that the defect held. A relaxation stops, often at its first step in the second functional, once it is predicted to gain under 4 meV more in the first or 8 meV in the second, and that gain is counted. One that runs out of steps may have up to 50 meV left. The size correction (after Kumagai and Oba) uses a static permittivity of 15.0 to 15.2 by axis.", "Only the nearest neighbours are listed, so longer bonds may be left out.", "The remaining notes are on the crystal's structure and ground state.", "Without spin–orbit coupling, a narrow gap in r²SCAN+rVV10 of a compound of Sb, Te, Hg or Tl can be too wide as well as too narrow.", "With spin–orbit coupling a gap in r²SCAN+rVV10 is usually too narrow, so it needn't be nearer the real one than the gap without."], "values": {"host_band_gap_eV": 1.07, "stable_charges": [0, -1], "transition_levels": [{"charges": "0/-1", "above_valence_band_eV": 0.01, "below_conduction_band_eV": 1.05, "kind": "shallow acceptor"}], "formation_energy_with_fermi_level_at_valence_band_top_eV": {"0": 2.41, "-1": 2.42}, "formation_energy_with_fermi_level_in_mid_gap_eV": 1.89, "growth_for_these_energies": {"favours_the_defect": "most", "chemical_potentials_from_elements_at_0_K_eV": {"C": 0.0, "Sb": -0.41}, "in_equilibrium_with": ["the phases into which the crystal would decompose, in its place", "elemental C", "elemental Ga", "solid GaAs from the Materials Project"]}}, "structure": {"cell": {"a": 5.88, "c": 11.717}, "sites": [["Ga", "8d", 0.2749, 0.25, 0.125], ["Sb", "4a", 0, 0, 0], ["As", "4b", 0, 0, 0.5]], "relaxed_in": "r²SCAN+rVV10", "starting_structure": "a calculated one from the Alexandria database"}, "ground_state": {"method": "r²SCAN+rVV10", "program": "our DFT code", "energy_above_hull_meV_per_atom": 17, "magnetic_order": "none"}, "notes_on_the_results": {"notes": ["Aligned by the mean electrostatic potential, HSE06's valence-band top lies 0.14 eV below r²SCAN+rVV10's, and its conduction-band bottom 0.25 eV above r²SCAN+rVV10's, whose gap is 0.68 eV with the supercell's settings. These values leave out spin–orbit coupling, which narrows the ground state's gap by 0.15 eV. Unless it is said below, a deep level stays put while those edges move, so its depth changes by that edge's shift.", "The level (0/−1) is shallow: no deeper state of its hole was found by a search that began in PBEsol, and a hydrogen-like model with a calculated band mass of 0.25 free-electron masses binds it by roughly 0.015 eV.", "At a charge of −1, it has 4 Ga at 2.08 Å, where Sb had 4 Ga at 2.63 Å.", "These energies put the crystal 17 meV per atom above its competing phases of other formulas, which is within the functional's error, so it is taken as level with them, which narrows the chemical potentials' range or fixes them."]}, "run_times": {"this_property": ["Our DFT code, r²SCAN single point, 2 runs (8 atoms): 12 s (200 k-points) and 13 s (75 k-points) on 4 vCPUs.", "Our DFT code, r²SCAN single point with band energies, 3 runs (8 atoms): from 8 s (5×5×5 k-mesh, bands at 4 k-points) to 15 s (147 k-points, bands at 3 k-points) on 4 vCPUs (Intel Xeon), summing to 37 s.", "Our DFT code, HSE06 single point with band energies (8 atoms, 75 k-points, bands at 2 k-points): 61 s on 16 vCPUs (AMD EPYC).", "Our DFT code, r²SCAN DFPT Γ-point phonons, permittivity and Born charges with their ground state (8 atoms, 200 k-points, further k-points of its own for the field's response): 78 s on 16 vCPUs (AMD EPYC).", "pydefect, finite-size charge corrections, 5 runs: 2 to 3 s each on 4 vCPUs (AMD EPYC), summing to 13 s.", "Its runs, timed or not, include those on the perfect crystal, and any on an element, but not those behind its hull of competing phases."]}}